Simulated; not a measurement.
{"title": "A matched pair for the selective deposition of Ru: Ru(EtCp)(NC₄H₄), with BuSH as the inhibitor, on TiN(100) and on Si₃N₄", "precursor": "Ru(EtCp)(NC₄H₄) [(ethylcyclopentadienyl)(pyrrolyl)ruthenium]", "inhibitor": "BuSH [butanethiol]", "co-reactant": "H₂ [hydrogen]", "series": ["Selective deposition: each precursor, after BuSH [butanethiol], on two surfaces. The first is bare TiN(100), and the second is amorphous Si₃N₄ with 4.3 NH₂ and 4.3 NH per nm²", "Selective deposition: Ru(EtCp)(NC₄H₄) [(ethylcyclopentadienyl)(pyrrolyl)ruthenium], after each inhibitor, on two surfaces. The first is bare TiN(100), and the second is amorphous Si₃N₄ with 4.3 NH₂ and 4.3 NH per nm²"], "method": "Plane-wave PAW DFT, on periodic slabs. Learned potentials quenched any glass and proposed the poses and paths, and r²SCAN+rVV10 refined the lowest, so it gives the structures, bond lengths and charges. The other functionals' energies are single points on those structures, with hybrids only where the slab has a gap. A lower pose or path may exist, and only a few sorts of first reaction were searched. On a layer those were up to three sorts at what is left of the surface, and one attack on the inhibitor.", "known_errors": "Such calculations failed our test of whether they predict a measured selectivity. A kinetic rule, which we fixed beforehand, turned their energies into a call of growth on one surface, on the other, or with no selectivity. It was right for 22 of 50 published cases (44%), where always saying “no selectivity” is right for 25. Of the 25 selective cases it got 6 and had 3 backwards, and it called 9 of the other 25 selective. Where all the functionals agreed it was right for 19 of 38. On 24 further cases it got 11, as does that same guess. This tests the slabs, the energies and that rule together, and says nothing of any one energy's accuracy. The simpler comparisons of rates that are given here weren't tested themselves, and neither they nor the methods' agreement should be read as a forecast of whether or where a film grows. Each surface is one small, ideal patch, which is taken to stay as it is. A rate is that of the most reactive site that was found, however scarce, so a face with few such sites can seem as reactive as one with many. Steps, grain boundaries, dirt, later reactions, the precursor's decomposition in the gas and the growth of nuclei are left out, so a ratio of first steps' rates isn't a film's selectivity. This method's transition states missed our check against measurements: r²SCAN+rVV10 put 18 of 19, mostly of small molecules on silicon and metals, lower against the gas than experiments do, and was off by 0.38 eV on average (76% of their mean size, or 3.7 decades in a rate at 250 °C), and rev-vdW-DF2 by 0.30 eV (59%). A second check judged r²SCAN+rVV10's mean errors by pass marks that we fixed beforehand. Its measurements are mostly of small molecules, and its desorptions mostly of weakly bound ones, near 200 K. The 55 free-energy barriers to desorption from metals were 22% off, mostly too high, which passes, but is no better than guessing one value for all (rev-vdW-DF2 was 30% off, mostly too low, and misses). Without Au and Ag r²SCAN+rVV10's error is 32%, which would miss. The 31 on bare oxides and graphite were 18% off, which passes (rev-vdW-DF2 was 29% off, and misses). The 20 prefactors of desorption were 1.5 decades off, mostly too high, which only just passes, but is no better than guessing one value for all. The 16 free-energy barriers to a first reaction on metals were 26% off, mostly too low, which misses (rev-vdW-DF2 was 26% off, mostly too low, and misses). The 14 free-energy barriers to a layer's decomposition on metals were 51% off, mostly too high, which misses, and is no better than guessing one value for all (rev-vdW-DF2 was 50% off, and misses). The worst was four times too high, in a perfect layer that left its fragments no free site, and 3 more layers gave no value. The 10 chances that a precursor reacts at a collision were 4.2 decades off, too high in 8, which misses, and is no better than guessing one value for all (rev-vdW-DF2 was 4.0 decades off, too high in 8, and misses). About half of those references are our estimates from the dose that saturates a face, whereas the calculation is for its best site. The 12 chances that H₂ or CH₄ reacts at a collision with a metal were 1.6 decades off, too high in 12, which passes (rev-vdW-DF2 was 1.0 decades off, too high in 10, and passes). The 43 full layers' densities were 27% off, which misses. On metals the outcome was right for 42 of 43 molecules that react on heating, and 18 of 27 that leave whole, which misses. Another 5 of its slowest cases hadn't ended. No rate was checked for a precursor of Mo, Ru or Hf, on a native oxide, or for any precursor on a layer. The Si₃N₄ slab isn't in its lowest form. The values here count from the slab as it was prepared, unless they say otherwise.", "definitions": "Energies are electronic ones, in eV, with no zero-point term. A binding energy, a top and a reaction energy count from the surface and the molecule apart, and are negative where they lie lower. A reaction's top is its highest saddle, or what stands in for one, and its products may lie higher still. Its barrier is that top above the whole molecule's bound state, as it's given. No barrier was searched between that state and the gas or a path's start, so the desorption barrier is taken as the binding's size. A reaction's values are those of the site where its path was followed, and its product may lie lower at another. A table of the fastest reaction's rates takes each method's own fastest at each temperature. But on a layer each reaction's way in from the gas was followed too, and gives the top where it's the harder step. A layer's loss counts from the intact layer, with any co-reactant apart. It's that of one of the better-held molecules, so a weaker one may go sooner, and the last ones later. A method that has no value for it is given r²SCAN+rVV10's in the fates. Those and the uptakes are a freshly dosed layer's, before any co-reactant. A star marks what is bound to the surface, and ·H a molecule or ligand that has taken up a hydrogen.", "rates": {"about": "Rates are by transition-state theory, from each named method's energies on r²SCAN+rVV10's structures, with a value for each temperature. The spread is the range of the methods' logarithms. rev-vdW-DF2 and optB88-vdW are close kin, so their agreement shows little. Gases are ideal, with their translation, rigid rotation, symmetry number and spin. Calculated vibrations are r²SCAN+rVV10's harmonic ones, of the whole molecule and of the surface's light atoms that it engages. A small imaginary one counts as real, and any under 50 cm⁻¹ is raised to that. Estimated vibrations come from a rule of ours, which turns a gas's rigid motions into soft vibrations and is fitted to calculated ones, so their prefactors are only typical ones. On 919 calculated states, most of them outside that fit, it misses the free energy's thermal part by 12% on average (about 13-fold in a rate at 280 °C), and by far more with bulky ligands, so it's shifted to match a like calculated state where there is one. For a bulky precursor that is bonded or reacting on an insulator's layer, that shift instead comes from fits of ours to how tightly its structure is held, made on about 4,000 calculated states. With each face left out in turn, they miss those states' thermal part by 5% on average (about threefold in a rate at 250 °C). They're less sure in the most crowded states, and at a top that is no saddle. On a conductor's layer the same fits are used, and are less sure, since they were made on insulators. They're corrected there by half of their mean miss on the clean face, for that precursor or else for others. Every site is taken to cover 0.2 nm², to match the calculated one, to ignore its neighbours and to trap each molecule that strikes it while it's empty. Desorption follows from that by detailed balance. “At once” marks a constant over kT/h, about 10¹³ s⁻¹, where this theory fails and no spread is given. A reaction's rate is how fast an unreacted site is converted for good, if that were its only reaction. A product can fall back until its by-product leaves, or until a further step uses it up, which is assumed to take a second. Only the time that a site spends unreacted is counted, unless a reaction's note says otherwise, so a rate can exceed that step's. A layer's group that leaves as a molecule counts as lost only once it's in the gas. An H atom that splits off an arriving molecule on a metal is assumed not to return. The rate includes the wait for a molecule, so it can't exceed the collisions, and methods that all reach that limit may still differ on the barrier. Tunnelling, other conformers and a weakly bound molecule's free gliding are left out, so the spread isn't the whole error. These are single steps on an ideal face, and not rates of growth.", "celsius": [150, 250, 350], "pressures_Pa": {"precursor": 10, "inhibitor": 100, "co-reactant": 100}}, "surfaces": {"TiN(100)": {"is": "bare TiN(100)", "work_function_eV": {"r²SCAN+rVV10": 2.79}}, "Si₃N₄": {"is": "amorphous Si₃N₄ with 4.3 NH₂ and 4.3 NH per nm²", "note": "This is one patch of 1.2 nm² of one glass, whose sites differ from each other and from other patches'. Its top has tetrahedra that share an edge, which may be unusually reactive.", "slab's_band_edges_from_the_vacuum_eV": {"r²SCAN+rVV10": {"highest_filled": -4.53, "lowest_empty": -0.76}, "HSE06-D3(BJ)": {"highest_filled": -5.15, "lowest_empty": -0.75}}}}, "precursor_on_the_clean_surfaces": {"TiN(100)": {"cell": "1.16 nm², 104 atoms before the gas, 3×3 k-points and 510 eV", "doubts": ["Some of these results are doubtful; see the notes after them."], "whole_molecule": {"held_by": "1 bond between its N and the face's Ti", "shortest_distances_Å": {"its N to the face's Ti": 2.24}, "bader_charge_of_the_bound_molecule_e": -0.11, "binding_energy_eV": {"r²SCAN+rVV10": -1.65, "rev-vdW-DF2": -1.42, "optB88-vdW": -1.66, "spread": "0.24 eV (15%)"}, "vibrations": "calculated", "desorption": {"log10_prefactor_per_second_at_250_C": 18.3, "log10_rate_constant_per_second": {"r²SCAN+rVV10": [-0.3, 3.2, 5.6], "rev-vdW-DF2": [2.3, 7.4], "optB88-vdW": [-0.5, 3.1, 5.5]}}}, "fastest_reaction_by_r²SCAN+rVV10_at_250_C": {"equation": "Ru(EtCp)(NC₄H₄) → Ru(EtCp)* + NC₄H₄*", "doubts": ["Its top is the highest structure on the lowest way through all that DFT's search calculated, and may be no true saddle.", "Some of these results are doubtful; see the notes after them."], "sort": "scission of its Ru–NC₄H₄ bond", "lengths_at_its_top_Å": {"Ru–N, parting": 2.97, "Ru–C, parting": 3.17}, "bader_charge_of_the_gas's_atoms_at_its_end_e": -0.99, "reaction_energy_eV": {"r²SCAN+rVV10": -2.56, "rev-vdW-DF2": -2.2, "optB88-vdW": -2.53, "spread": "0.36 eV (14%)"}, "vibrations": "calculated and estimated", "log10_prefactor_per_second_at_250_C": 13.2, "notes_on_the_results": {"doubts": ["An approximate top stands in for its transition state, so its rate is rough.", "A stretch of that way, between two like minima, has no located saddle, and a higher one may lie there.", "Its reaction energy is that of a lower form of the product, to which no way was calculated."]}}, "other_reactions": [{"equation": "Ru(EtCp)(NC₄H₄) → C₁₁H₁₂NRu* + H*, by C–H scission, with the H going to the face's N", "doubts": ["Some of these results are doubtful; see the notes after them."], "r²SCAN+rVV10": {"reaction_energy_eV": -0.91}, "notes_on_the_results": {"doubts": ["At 250 °C its product mostly falls back.", "On its path the molecule comes near its periodic image, so the values include that contact."]}}, {"equation": "Ru(EtCp)(NC₄H₄) → C₁₁H₁₂NRu* + H*, by C–H scission, on the face's metal atoms", "doubts": ["Some of these results are doubtful; see the notes after them."], "r²SCAN+rVV10": {"reaction_energy_eV": -1.63}, "notes_on_the_results": {"doubts": ["Its path passes through a minimum at -2.63 eV in r²SCAN+rVV10, and its rate includes the wait there, with another state's vibrations standing in for that minimum's."]}}, {"equation": "Ru(EtCp)(NC₄H₄) → Ru(NC₄H₄)* + EtCp*", "doubts": ["Some of these results are doubtful; see the notes after them."], "r²SCAN+rVV10": {"reaction_energy_eV": -1.71}, "notes_on_the_results": {"doubts": ["Its path passes through a minimum at -2.60 eV in r²SCAN+rVV10, and its rate includes the wait there, with another state's vibrations standing in for that minimum's.", "On its path the molecule comes near its periodic image, so the values include that contact."]}}], "notes_on_the_results": {"doubts": ["The lowest pose, at -2.58 eV in r²SCAN+rVV10, has one of the molecule's own bonds open. It isn't taken as the bound molecule, as a reaction's path opens such a bond on its way. That can be easy, and a molecule that settles in that pose is held more firmly, and may face higher barriers, than is given."]}}, "Si₃N₄": {"cell": "1.16 nm², 105 atoms before the gas, 1×1 k-points and 510 eV", "whole_molecule": {"held_by": "2 hydrogen bonds between its N and the face's H", "shortest_distances_Å": {"its N to the face's H": 2.08}, "bader_charge_of_the_bound_molecule_e": 0.02, "binding_energy_eV": {"r²SCAN+rVV10": -0.95, "rev-vdW-DF2": -0.86, "optB88-vdW": -1.13, "HSE06-D3(BJ)": -1.05, "ωB97M-V": -1.06, "spread": "0.27 eV (28%)"}, "vibrations": "calculated", "desorption": {"log10_prefactor_per_second_at_250_C": 17.9, "log10_rate_constant_per_second": {"r²SCAN+rVV10": [8.1, 10.0, 11.3], "rev-vdW-DF2": [9.1, 10.8, 11.9], "optB88-vdW": [5.9, 8.2, 9.8], "HSE06-D3(BJ)": [6.8, 9.0, 10.4], "ωB97M-V": [6.7, 8.9, 10.3], "spread": [3.2, 2.6, 2.1]}}}, "fastest_reaction_by_r²SCAN+rVV10_at_250_C": {"equation": "N–H* + Ru(EtCp)(NC₄H₄) → N–Ru(EtCp)* + pyrrole", "doubts": ["Its rate, and any one energy for its whole equation, let the by-product leave as the product takes its settled form, which has more bonds to the face. No barrier to that was searched for, so the rate is an upper limit."], "sort": "exchange of its NC₄H₄ with the face's N–H", "lengths_at_its_top_Å": {"N–H, parting": 1.37, "H–N, forming": 1.23, "Ru–N, forming": 2.19}, "vibrations": "calculated", "log10_prefactor_per_second_at_250_C": 12.2}, "other_reactions": [{"equation": "N–H* + Ru(EtCp)(NC₄H₄) → N–Ru(NC₄H₄)* + EtCpH", "r²SCAN+rVV10": {"the_same_with_the_product_settled_to_a_lower_form_which_the_rates_do_not_use_eV": 2.87}, "notes_on_the_results": {"doubts": ["At 250 °C its product mostly falls back."]}}]}}, "inhibitor_on_the_clean_surfaces": {"TiN(100)": {"cell": "1.16 nm², 104 atoms before the gas, 3×3 k-points and 510 eV", "whole_molecule": {"held_by": "1 bond between its S and the face's Ti", "shortest_distances_Å": {"its S to the face's Ti": 2.68}, "bader_charge_of_the_bound_molecule_e": -0.04, "binding_energy_eV": {"r²SCAN+rVV10": -1.06, "rev-vdW-DF2": -0.93, "optB88-vdW": -1.07, "spread": "0.14 eV (13%)"}, "vibrations": "calculated", "desorption": {"log10_prefactor_per_second_at_250_C": 17.6, "log10_rate_constant_per_second": {"r²SCAN+rVV10": [6.0, 8.3, 9.8], "rev-vdW-DF2": [7.6, 9.6, 10.8], "optB88-vdW": [5.9, 8.2, 9.7], "spread": [1.7, 1.4, 1.1]}}}, "fastest_reaction_by_r²SCAN+rVV10_at_250_C": {"equation": "BuSH → SBu* + H*, by S–H scission, with the H going to the face's N", "doubts": ["Some of these results are doubtful; see the notes after them."], "sort": "scission of its S–H bond at the face's N", "lengths_at_its_top_Å": {"S–H, parting": 1.55, "H–N, forming": 1.45}, "bader_charge_of_the_gas's_atoms_at_its_end_e": -0.27, "vibrations": "calculated and estimated", "log10_prefactor_per_second_at_250_C": 13.4, "notes_on_the_results": {"doubts": ["By r²SCAN+rVV10 at 250 °C its H could return within a second, so its rate holds only if that H is carried off."]}}, "other_reactions": [{"equation": "BuSH → SBu* + H*, by S–H scission, on the face's metal atoms"}, {"equation": "BuSH → SH* + C₄H₉*"}]}, "Si₃N₄": {"cell": "1.16 nm², 105 atoms before the gas, 1×1 k-points and 510 eV", "whole_molecule": {"held_by": "1 hydrogen bond between its H and the face's N and 1 hydrogen bond between its S and the face's H", "shortest_distances_Å": {"its H to the face's N": 2.03, "its S to the face's H": 2.5}, "bader_charge_of_the_bound_molecule_e": -0.04, "binding_energy_eV": {"r²SCAN+rVV10": -0.77, "rev-vdW-DF2": -0.71, "optB88-vdW": -0.87, "HSE06-D3(BJ)": -0.88, "ωB97M-V": -0.77, "spread": "0.17 eV (22%)"}, "vibrations": "calculated", "desorption": {"log10_prefactor_per_second_at_250_C": 17.4, "log10_rate_constant_per_second": {"r²SCAN+rVV10": [9.4, 10.9, 11.9], "rev-vdW-DF2": [10.1, 11.5, 12.4], "optB88-vdW": [8.2, 9.9, 11.1], "HSE06-D3(BJ)": [8.0, 9.8, 11.0], "ωB97M-V": [9.4, 10.9, 11.9], "spread": [2.1, 1.7, 1.4]}}}, "fastest_reaction_by_r²SCAN+rVV10_at_250_C": {"equation": "NH₂* + BuSH → SBu* + NH₃", "sort": "condensation of its S–H with the face's N–H group", "lengths_at_its_top_Å": {"S–H, parting": 2.42, "H–N, forming": 1.02, "Si–S, forming": 2.84}, "reaction_energy_with_the_by_product_in_the_gas_eV": {"r²SCAN+rVV10": -0.19, "rev-vdW-DF2": -0.22, "optB88-vdW": -0.29, "HSE06-D3(BJ)": -0.34, "ωB97M-V": -0.2, "spread": "0.15 eV (79%)"}, "the_same_with_the_product_settled_to_a_lower_form_which_the_rates_do_not_use_eV": {"r²SCAN+rVV10": -0.32, "rev-vdW-DF2": -0.33, "optB88-vdW": -0.42, "HSE06-D3(BJ)": -0.46, "ωB97M-V": -0.36, "spread": "0.14 eV (44%)"}, "desorption_barrier_of_the_by_product_eV": {"r²SCAN+rVV10": 0.54, "rev-vdW-DF2": 0.51, "optB88-vdW": 0.57, "HSE06-D3(BJ)": 0.56, "ωB97M-V": 0.55, "spread": "0.06 eV (11%)"}, "vibrations": "calculated", "log10_prefactor_per_second_at_250_C": 11.6}, "other_reactions": [{"equation": "BuSH → SBu* + H*, by S–H scission, opening one of the face's Si–N bonds", "notes_on_the_results": {"doubts": ["At 250 °C its product mostly falls back."]}}]}}, "inhibitor_layers": {"TiN(100)": {"form": "a layer of C₄H₉S from BuSH, held by S–Ti bonds (BuSH → C₄H₉S* + ½ H₂)", "doubts": ["Some of these results are doubtful; see the notes after them."], "molecules_in_the_cell": 10, "molecules_per_nm2": 5.6, "height_Å": 7.6, "bonds_to_the_face": {"S–Ti": {"for_each_molecule": 1.8, "mean_Å": 2.59}}, "share_of_the_face_hidden_from_above": 1.0, "widest_opening_from_above_Å": 0.1, "widest_opening_with_one_missing_Å": 0.3, "energy_of_adding_the_first_eV": {"r²SCAN+rVV10": -1.57, "rev-vdW-DF2": -1.33, "optB88-vdW": -1.49, "spread": "0.24 eV (15%)"}, "loss_by_heat": {"equation": "C₄H₉S* → C₄H₉* + S*", "doubts": ["Like thiolates on this face pass their alkyl to a neighbour's S, over far lower tops. No such path was calculated here, so the layer may go sooner than this.", "Some of these results are doubtful; see the notes after them."], "reaction_energy_eV": {"r²SCAN+rVV10": 2.25, "rev-vdW-DF2": 2.47, "optB88-vdW": 2.38, "spread": "0.22 eV (10%)"}, "vibrations": "calculated and estimated", "notes_on_the_results": {"doubts": ["By r²SCAN+rVV10 at 250 °C its product mostly falls back, so its rate of crossing is an upper limit on its decomposing by this path.", "A stretch of its way has no located saddle, and a higher one may lie there.", "In C₄H₉S* → C₄H₉* + S* nothing was followed to the gas. Its products lie where the path ended, which may be far above their lowest places. So the molecule may decompose nearly as fast as it crosses that top.", "The layer is crowded, in that its weakest molecule gains up to 0.6 eV less than a lone one in r²SCAN+rVV10. Any one molecule's loss can relieve that, so a fast loss may only thin the layer."]}}, "loss_by_H₂": {"equation": "C₄H₉S* + H₂ → BuSH + H* (one of its paths)", "doubts": ["Some of these results are doubtful; see the notes after them."], "vibrations": "calculated", "notes_on_the_results": {"doubts": ["A stretch of its way has no located saddle, and a higher one may lie there.", "This is of H₂'s binding. No bound state of the whole molecule was found.", "The layer is crowded, in that its weakest molecule gains up to 0.6 eV less than a lone one in r²SCAN+rVV10. Any one molecule's loss can relieve that, so a fast loss may only thin the layer."]}}, "notes_on_the_results": {"doubts": ["The program warned of the cell with 8 molecules (density in vacuum).", "The program warned of the cell with 10 molecules (density in vacuum).", "The program warned of the cell with 11 molecules (density in vacuum)."]}}, "Si₃N₄": {"height_Å": 4.0, "bonds_to_the_face": {"S–Si": {"for_each_molecule": 1.0, "mean_Å": 2.16}}, "share_of_the_face_hidden_from_above": 0.75, "widest_opening_with_one_missing_Å": 5.9, "face's_protons_left_in_the_cell": {"N–H": 9}, "energy_of_adding_the_first_eV": {"r²SCAN+rVV10": -0.42, "rev-vdW-DF2": -0.42, "optB88-vdW": -0.54, "HSE06-D3(BJ)": -0.61, "ωB97M-V": -0.45, "spread": "0.19 eV (45%)"}, "notes_on_the_results": {"doubts": ["By r²SCAN+rVV10 this form wouldn't be taken up in 100 s at 100 Pa and then stay for a second, between 100 and 300 °C, so the layer may not form."]}}}, "precursor_on_a_full_layer": {"TiN(100)": {"cell": "1.78 nm², with 300 atoms in the slab and its layer, 2×2 k-points and a cutoff of 510 eV", "not_searched": ["The clean face's reaction Ru(EtCp)(NC₄H₄) → Ru(NC₄H₄)* + EtCp* wasn't searched here.", "The clean face's reaction Ru(EtCp)(NC₄H₄) → C₁₁H₁₂NRu* + H*, by C–H scission, with the H going to the face's N wasn't searched here."], "whole_molecule": {"held_by": "no bond or hydrogen bond, going by distances", "shortest_distances_Å": {"its N to an inhibitor's H": 2.61}, "height_of_its_Ru_above_the_undisturbed_layer's_highest_heavy_atom_Å": 4.0, "bader_charge_of_the_bound_molecule_e": 0.0, "binding_energy_eV": {"r²SCAN+rVV10": -0.44, "rev-vdW-DF2": -0.39, "optB88-vdW": -0.6, "spread": "0.21 eV (48%)"}, "vibrations": "estimated", "desorption": {"log10_rate_constant_per_second": {"r²SCAN+rVV10": ["at once", "at once", "at once"], "rev-vdW-DF2": ["at once", "at once", "at once"], "optB88-vdW": [12.2, "at once", "at once"]}}}, "notes_on_the_results": {"doubts": ["The search met a form of the layer that lies 0.61 eV below the one that it was given, and its energies count from that."]}}, "Si₃N₄": "It wasn't calculated, since this layer isn't shown to stay at any of these temperatures, by any of the methods."}, "precursor_on_a_layer_with_one_molecule_missing": {"TiN(100)": {"cell": "1.78 nm², with 286 atoms in the slab and its layer, 2×2 k-points and a cutoff of 510 eV", "not_searched": ["The clean face's reaction Ru(EtCp)(NC₄H₄) → Ru(NC₄H₄)* + EtCp* wasn't searched here.", "The clean face's reaction Ru(EtCp)(NC₄H₄) → C₁₁H₁₂NRu* + H*, by C–H scission, with the H going to the face's N wasn't searched here."], "whole_molecule": {"held_by": "no bond or hydrogen bond, going by distances", "shortest_distances_Å": {"its N to an inhibitor's H": 2.58}, "height_of_its_Ru_above_the_undisturbed_layer's_highest_heavy_atom_Å": 2.8, "bader_charge_of_the_bound_molecule_e": 0.01, "binding_energy_eV": {"r²SCAN+rVV10": -0.56, "rev-vdW-DF2": -0.48, "optB88-vdW": -0.72, "spread": "0.24 eV (43%)"}, "vibrations": "estimated", "desorption": {"log10_rate_constant_per_second": {"r²SCAN+rVV10": [12.6, "at once", "at once"], "rev-vdW-DF2": ["at once", "at once", "at once"], "optB88-vdW": [10.7, 12.1, 13.0]}}}, "notes_on_the_results": {"doubts": ["The search met a form of the layer that lies 0.19 eV below the one that it was given, and its energies count from that."]}}, "Si₃N₄": "It wasn't calculated, since this layer isn't shown to stay at any of these temperatures, by any of the methods."}, "comparison": {"about": "These are calculated steps on ideal slabs, and no forecast of whether or where a film grows, even where the methods agree. A rule that we built on such steps called 22 of 50 published cases of selective deposition rightly (44%), where always saying “no selectivity” gets 25. What follows comes from the same states as the rates above. The precursor's uptake is how often an empty site gains it for at least a second. Where the bound molecule stays that long, every collision is assumed to count, less any that a calculated saddle before that state turns back. Otherwise it's the collisions times the chance of its likeliest reaction that leaves its central atom there. It has a range where a product can fall back or carry that atom off, or where the whole molecule, if it ignored its neighbours, would fill most sites but leaves within a second, as the further step that uses that state up takes a second or no time. Where r²SCAN+rVV10 has a by-product leave within that second, its calculated exit is the further step, and gives no range. By our own criterion the inhibitor stays where a lone molecule takes the layer's form within 100 s at 100 Pa, and then can't return to the gas within a second. A form that loses an H to a metal, or an acidic one to a bare metallic nitride's N or a metal's adsorbed O (whose hop to the metal is assumed), stays instead unless it's over 0.2 eV uphill in free energy, with that H adsorbed or gone as H₂ at 0.1 Pa, and always where we lack the H's energy. The layer is then taken to be complete, unless heat removes one of its molecules, or takes one over the top of a scission on a metal (other than a β hydrogen's), within a second, which may only thin it, and the precursor then has no rate. Nor has it where a form that wouldn't last crosses such a top, or loses one of two fragments other than H, sooner than it returns to the gas. Otherwise, where no form stays the surface is taken to be clean, though a few molecules may still break there, and where only another form does, whose layer wasn't calculated, the precursor has no rate. A layer is full by our own cut-off on what a further molecule gains, and a missing molecule's site is as it was before the inhibitor came. Further bonds, cross-links and reactions of a molecule's leftover ligands are left out, and only a few sorts of loss were searched. A form that has given off a by-product is assumed not to return, though on a hydroxylated oxide it might, by taking a neighbouring OH's proton.", "the_inhibitor's_fate": {"TiN(100)": {"note": "These leave out a possible way of decomposing, which wasn't searched.", "r²SCAN+rVV10": ["stays", "stays", "stays"], "rev-vdW-DF2": ["stays", "stays", "stays"], "optB88-vdW": ["stays", "stays", "stays"]}, "Si₃N₄": {"r²SCAN+rVV10": ["reacts too slowly to stay", "reacts too slowly to stay", "reacts too slowly to stay"], "rev-vdW-DF2": ["reacts too slowly to stay", "reacts too slowly to stay", "reacts too slowly to stay"], "optB88-vdW": ["reacts too slowly to stay", "reacts too slowly to stay", "reacts too slowly to stay"], "HSE06-D3(BJ)": ["reacts too slowly to stay", "reacts too slowly to stay", "reacts too slowly to stay"], "ωB97M-V": ["reacts too slowly to stay", "reacts too slowly to stay", "reacts too slowly to stay"]}}, "log10_of_the_precursor's_uptake_on_TiN(100)_over_that_on_Si₃N₄": {"without the inhibitor": {"r²SCAN+rVV10": [9.8, 8.8, 8.0], "rev-vdW-DF2": [9.0, 7.4, 6.3], "optB88-vdW": [6.6, 6.4, 6.1], "spread": [3.2, 2.4, 1.9]}}, "at_250_C": {"the inhibitor": "By r²SCAN+rVV10, on TiN(100) the inhibitor stays, and on Si₃N₄ it reacts too slowly to stay. On TiN(100) the layer's form lasts only if the H that it loses is carried off. On TiN(100) the layer may decompose far sooner than calculated, by a scission that wasn't searched. On Si₃N₄ the inhibitor would react in about 10^4.7 s, so a longer dose or a slightly lower barrier would leave some of it.", "without the inhibitor": "By r²SCAN+rVV10, on TiN(100) the precursor is taken up by reacting (Ru(EtCp)(NC₄H₄) → C₁₁H₁₂NRu* + H*, by C–H scission, on the face's metal atoms), at about 10^4 s⁻¹. On TiN(100) the uptake is that into a deep minimum on that path, from which the rest of the reaction can be far slower. On TiN(100) that holds only if the H that it loses doesn't return. On Si₃N₄ the precursor is taken up by reacting (N–H* + Ru(EtCp)(NC₄H₄) → N–Ru(EtCp)* + pyrrole), at about 10^-5 s⁻¹. On Si₃N₄ part of that reaction's way has no calculated top, so the rate may be too high. Its calculated uptake is at least tenfold faster on TiN(100) by all 3 methods."}}, "run_times": {"about": "Measured hours of all the calculations that this pair draws on, most of which other records share. A card is a GPU.", "programs": ["dft", "dft", "PET-MAD-S 1.6.0", "simple-dftd3 1.7"], "r²SCAN+rVV10": {"core_hours": 4068.8}, "rev-vdW-DF2": {"core_hours": 199.04}, "optB88-vdW": {"core_hours": 262.86}, "HSE06-D3(BJ)": {"core_hours": 43.15, "card_hours": 0.07}, "ωB97M-V": {"core_hours": 108.27, "card_hours": 0.13}, "searches, and other runs": {"core_hours": 1284.89, "card_hours": 0.28}}}